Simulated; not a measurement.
{"material": "amorphous Si₆₀Sr₄₀ oxide", "nominal_atomic_percent": {"O": 61.54, "Si": 23.08, "Sr": 15.38}, "how_its_cells_were_made": "The learned potential PET-MAD-S 1.6 cooled 6 melts of about 100 atoms (starting temperature 3800 to 4400 K) at 83 to 97 K/ps, with its pressure corrected to DFT's, to 45% of their starting temperature, and then to 300 K in a few ps. VASP, in r²SCAN+rVV10 without spin, then relaxed each glass's atoms and volume at 0 K. Springs kept the hot anions from pairing. So fast a quench leaves more disorder than a real glass has, and the composition may really crystallise or unmix.", "cell": "Number 3 of 6. One cell's values scatter about the glass's.", "atoms_in_the_cell": {"O": 61, "Si": 23, "Sr": 15}, "structure": {"method": "A learned potential's quench, last relaxed in r²SCAN+rVV10 by our DFT code.", "cubic_cell_side_angstrom": 11.263, "positions_angstrom": {"O": [[5.06, 0.41, 4.87], [4.14, 2.02, 2.99], [4.63, 4.42, 1.39], [3.33, 0.6, 8.72], [6.77, 7.92, 3.72], [1.43, 9.22, 1.39], [11.22, 5.43, 1.47], [3.43, 2.95, 7.39], [6.91, 5.79, 6.33], [11.15, 0.71, 5.04], [8.36, 10.79, 10.09], [0.13, 3.54, 3.29], [9.29, 8.08, 9.25], [2.53, 0.8, 4.91], [1.47, 4.71, 7.7], [8.79, 8.79, 5.41], [2.38, 4.53, 5.33], [10.92, 3.08, 0.62], [6.05, 7.61, 9.91], [1.41, 10.3, 6.6], [1.03, 8.94, 9.94], [4.28, 2.79, 10.78], [3.97, 5.49, 7.27], [10.63, 3.49, 8.66], [9.51, 5.76, 10.56], [2.24, 4.33, 0.74], [1.78, 2.73, 9.4], [8.22, 5.16, 8.36], [4.14, 8.52, 8.48], [1.74, 6.96, 0.29], [9.98, 0.77, 1.54], [5.68, 6.79, 1.22], [10.54, 8.0, 0.37], [6.62, 1.3, 8.85], [1.23, 0.92, 0.76], [0.3, 9.02, 4.71], [8.01, 7.52, 0.36], [7.1, 3.19, 7.12], [10.12, 6.89, 4.22], [5.93, 10.16, 9.28], [7.22, 1.76, 3.82], [2.97, 8.62, 5.32], [0.77, 5.18, 10.07], [3.87, 5.34, 10.19], [3.92, 6.24, 3.13], [9.01, 3.98, 2.26], [1.28, 1.51, 7.18], [6.23, 8.98, 6.07], [9.21, 4.28, 5.95], [6.35, 4.98, 3.13], [3.46, 10.77, 2.79], [10.54, 1.26, 10.16], [7.25, 10.48, 4.06], [7.25, 0.69, 6.27], [9.06, 1.55, 7.99], [6.32, 0.53, 0.2], [4.28, 9.24, 11.17], [0.97, 7.59, 6.83], [8.55, 3.19, 10.1], [9.69, 9.27, 2.96], [6.98, 5.25, 10.67]], "Si": [[8.4, 4.81, 9.92], [10.06, 8.48, 4.3], [3.74, 4.2, 0.02], [1.47, 8.77, 5.87], [11.03, 1.45, 0.52], [7.23, 8.99, 4.79], [9.7, 2.33, 9.29], [7.49, 1.65, 7.54], [2.51, 1.83, 8.22], [6.67, 0.59, 4.72], [0.85, 3.98, 9.01], [1.13, 5.46, 0.37], [2.88, 4.43, 6.82], [5.16, 5.64, 2.33], [7.9, 4.63, 6.77], [6.6, 6.79, 11.17], [9.41, 7.4, 10.68], [3.79, 0.68, 3.8], [6.85, 0.07, 10.01], [10.58, 3.97, 1.96], [0.88, 8.41, 0.17], [1.22, 0.53, 5.87], [4.97, 8.92, 9.78]], "Sr": [[8.34, 6.29, 2.81], [8.23, 10.39, 1.46], [7.48, 7.78, 7.72], [9.52, 2.38, 4.36], [4.85, 6.83, 5.35], [6.42, 2.72, 1.79], [3.59, 8.5, 2.13], [4.23, 10.31, 6.91], [5.29, 3.96, 8.78], [0.56, 10.83, 2.83], [2.59, 3.79, 3.15], [0.08, 5.49, 5.62], [10.55, 10.18, 8.9], [2.36, 7.02, 8.84], [3.53, 0.45, 0.12]]}}, "density": {"method": "The volume that VASP's r²SCAN+rVV10 gave after the learned potential's quench.", "known_error": "It was 4% from the measured density (root mean square) in 45 oxide glasses and dense films.", "g_per_cm3": 3.41}, "thermal_conductivity": {"method": "Calculated by the harmonic theory of Allen and Feldman, in r²SCAN+rVV10 without spin, by our plane-wave PAW DFT code. That relaxed the cell's atoms again at its volume, to 0.003 eV/Å, and found its force constants by perturbation theory, at 500 eV and Γ. They were interpolated to 4×4×4 wavevectors, with the long-ranged forces of the Born charges. A mode's diffusivity sums its couplings to the others by the heat flux, and we gave that sum's delta function a Gaussian's standard deviation of 1.3 meV, which is four spacings of the lower half of the modes. The modes have Bose–Einstein statistics, and the structure is frozen at every temperature. Anharmonicity, the long free paths of sound waves, any electrons' heat and a film's interfaces are left out.", "known_error": "It usually reads low, and it failed its check on films. For about 55 bulk oxide glasses at room temperature, it gave a median 0.8 of the measured value, and 0.65 to 1.1 for eight in ten. About a quarter of those were measured as diffusivities, which we multiplied by our own heat capacities. For 19 oxide and nitride films the median was 0.8 too, but that range was 0.5 to 1.6, and it predicted the changes between one laboratory's films no better than assuming none. In–Zn and In–Ga–Zn oxides read 0.45 to 0.75, and no oxide of Hf or Zr could be checked. Other temperatures are nearly unchecked, and the cold values can be much lower still, as Si₃N₄'s was at 100 K.", "cautions": ["Some of these results are doubtful; see the notes after them."], "at_300_k_w_per_m_k": 0.609, "along_x_y_and_z_at_300_k_w_per_m_k": [0.631, 0.631, 0.564], "by_temperature_w_per_m_k": {"100 K": 0.376, "150 K": 0.471, "200 K": 0.532, "250 K": 0.575, "300 K": 0.609, "400 K": 0.655, "500 K": 0.686, "600 K": 0.706}, "notes_on_the_results": {"cautions": ["In this cell, some interpolated modes away from Γ are imaginary, and are left out."]}}, "dielectric_response": {"method": "Perturbation theory in r²SCAN+rVV10 by our DFT code, on a shifted 2×2×2 mesh, with the ions' part from the harmonic modes at Γ. One soft mode can dominate that part in a cell.", "known_error": "These weren't themselves checked against measurements. In 356 oxide cells both constants were a median 2% above those of a method in VASP, whose static constant erred by about 25% against measured oxides. That one was 1.6 to 1.8 times too high for five of nine films with much La or Zr, and only 0.4 to 0.6 of the four highest measured constants, those of Nb₂O₅, SrTa₂O₆, LaLuO₃ and a bismuth borate.", "electronic_dielectric_constant": 2.62, "static_dielectric_constant": 10.5, "mean_born_charges_e": {"O": -1.75, "Si": 3.06, "Sr": 2.44}}, "run_times": ["r²SCAN+rVV10 relaxation, perturbation theory with a field and Allen–Feldman sums in our DFT code (99 atoms): 377 s on 16 vCPUs (AMD EPYC)."]}